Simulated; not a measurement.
{"formula": "Zn2Ti3O8", "space_group": "P6_3mc", "property": "electronic permittivity and Born charges", "method": {"name": "HSE06 perturbation theory, with the ions held, on the structure from r²SCAN", "program": "dft", "known_error": "In our tests of HSE06 on 19 crystals without moments, the electronic permittivity was typically 2% from the measured one, and at worst 35% too low."}, "notes": ["The indices and the reflectance, at normal incidence, hold well below the gap and above the vibrations, and the polarisability is by Clausius and Mossotti's relation. A single permittivity is a mean over directions, and the single index and the reflectance follow from the mean electronic permittivity. The principal indices are listed lowest first, and the birefringence is their spread.", "Tensors have x along a and y in the plane of a and b, and a Born tensor is that of the atom at its site's listed position, with a row for each direction of the field. An element's sites are numbered in the structure's order.", "The remaining notes are on the crystal's structure and ground state.", "The gap in r²SCAN is typically 20 to 30% too narrow, by our tests."], "caution": "Some of these results are doubtful; see the notes after them.", "values": {"electronic_permittivity": 4.67, "refractive_index": 2.16, "principal_refractive_indices": [1.933, 2.268, 2.268], "birefringence": 0.335, "reflectance_below_the_gap": 0.135, "electronic_polarisability_Å3_per_formula_unit": 18.6, "electronic_permittivity_tensor": [[5.14, 0, 0], [0, 5.14, 0], [0, 0, 3.74]], "born_charges_e": [{"site": "Zn1", "mean": 2.35, "tensor": [[2.3, 0, 0], [0, 2.3, 0], [0, 0, 2.43]]}, {"site": "Zn2", "mean": 2.7, "tensor": [[2.41, 0, 0], [0, 2.41, 0], [0, 0, 3.27]]}, {"site": "Ti", "mean": 5.08, "tensor": [[6.46, -0.59, -0.96], [-0.59, 5.78, 0.55], [-0.57, 0.33, 3.01]]}, {"site": "O1", "mean": -2.34, "tensor": [[-2.88, 0, 0], [0, -2.88, 0], [0, 0, -1.26]]}, {"site": "O2", "mean": -2.69, "tensor": [[-2.86, 0, 0], [0, -2.86, 0], [0, 0, -2.33]]}, {"site": "O3", "mean": -2.5, "tensor": [[-2.55, -0.66, -0.74], [-0.66, -3.31, 0.43], [-0.6, 0.35, -1.64]]}, {"site": "O4", "mean": -2.59, "tensor": [[-2.55, -0.51, 0.36], [-0.51, -3.14, -0.21], [0.34, -0.2, -2.07]]}]}, "structure": {"cell": {"a": 5.916, "c": 9.337}, "sites": [["Zn", "2b", "1/3", "2/3", 0], ["Zn", "2b", "1/3", "2/3", 0.388], ["Ti", "6c", 0.1624, 0.8376, 0.6741], ["O", "2a", 0, 0, 0.0665], ["O", "2b", "1/3", "2/3", 0.7851], ["O", "6c", 0.1622, 0.8378, 0.2737], ["O", "6c", 0.4824, 0.5176, 0.5518]], "relaxed_in": "r²SCAN", "starting_structure": "a calculated one from the Materials Project"}, "ground_state": {"method": "r²SCAN", "program": "dft", "energy_above_hull_meV_per_atom": 42, "magnetic_order": "none"}, "notes_on_the_results": {"notes": ["The structure's stability wasn't tested in HSE06. In r²SCAN a vibration at Γ is imaginary, at 65i cm⁻¹.", "The remaining notes are on the crystal's structure and ground state.", "The crystal lies 42 meV per atom above another structure of this formula, one from the Materials Project in space group P4_332."]}, "run_times": {"this_property": ["HSE06 single point (26 atoms, 18 k-points): 29 s on 16 vCPUs (Intel Xeon).", "HSE06 DFPT permittivity and Born charges with their ground state (26 atoms, 18 k-points, further k-points of its own for the field's response): 5.0 min on 16 vCPUs (Intel Xeon).", "Together these used 88 vCPU-minutes."]}}